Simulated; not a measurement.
{"formula": "BiOBr", "space_group": "P4/nmm", "property": "relaxed structure and ground state", "method": {"name": "MS2", "program": "VASP 6.6.1", "in_general": "The crystal is relaxed with density functional theory in VASP, a plane-wave PAW code, using MS2, a meta-GGA functional, with spin. DFT starts from a learned potential's guess (PET-MAD or PET-OMat) where that lies near the starting structure, and from the starting structure too where the guess goes far. A few collinear magnetic orders are tried wherever a moment survives, and the relaxation keeps the starting symmetry unless such an order lowers it. All this is at 0 K, for perfectly ordered crystals, without zero-point energy, spin–orbit coupling, a Hubbard U or long-range dispersion forces. VASP gives the energies, forces and stresses, and our own optimiser moves the atoms and the cell, with the stress corrected for the finite cutoff. In our tests, runs on one structure settled in states up to 0.17 eV per atom apart, and volumes were up to 8% too small.", "caveats": ["Spin–orbit coupling, which is left out, may narrow this gap. In our tests on 266 insulators with bismuth, pooled over methods from PBE and r²SCAN to hybrids and G₀W₀, it took 0.45 eV off the gap in the median, and up to 1.7."]}, "values": {"volume_Å3_per_atom": 21.98, "density_g_per_cm3": 7.68, "formation_energy_eV_per_atom": -1.149, "band_gap_eV": 2.41, "least_direct_gap_eV": 2.78, "magnetic_order": "none"}, "structure": {"origin_choice": 2, "cell": {"a": 3.909, "c": 8.628}, "sites": [["Bi", "2c", 0.25, 0.25, 0.1449], ["O", "2a", 0.75, 0.25, 0], ["Br", "2c", 0.25, 0.25, 0.6734]], "relaxed_in": "MS2", "starting_structure": "a measured one from the Crystallography Open Database", "before_relaxation": {"space_group": "P4/nmm", "origin_choice": 2, "cell": {"a": 3.916, "c": 8.077}, "sites": [["Bi", "2c", 0.25, 0.25, 0.154], ["O", "2a", 0.75, 0.25, 0], ["Br", "2c", 0.25, 0.25, 0.653]]}}, "measured": ["Measured at an unlisted temperature: a = 3.916 Å and c = 8.077 Å (Wyckoff, Crystal Structures, volume 1, 1963; COD 9009161). The relaxed volume is 6.4% larger. In the measured cell, the relaxed fractional coordinates put every atom within 0.17 Å of its measured place."], "notes_on_the_results": {"notes": ["Relaxed BiOBr: space group P4/nmm, 6 atoms in the primitive cell, 21.98 Å³ per atom, 7.68 g/cm³", "Neighbours: Bi has 4 O at 2.32 Å and 4 Br at 3.18 Å [BiO₄Br₄ square antiprism]. O has 4 Bi at 2.32 Å. Br has 4 Bi at 3.18 Å. The shortest Bi–Bi distance is 3.73 Å.", "The strongest bonds, judged by their lengths, form layers, and the shortest contact between those is Br–Br at 4.07 Å.", "Formation energy: −1.149 eV per atom, from rhombohedral Bi (space group R-3m), O₂ molecules and solid Br₂ (space group Cmce).", "Magnetism: no moments survive from a start with parallel spins.", "Band gap (MS2): 2.41 eV, indirect, from a point near k = (0.38, 0, 0.49) to Z. The least direct gap is 2.78 eV, at Z. Spin–orbit coupling, which is left out, may narrow this gap. In our tests on 266 insulators with bismuth, pooled over methods from PBE and r²SCAN to hybrids and G₀W₀, it took 0.45 eV off the gap in the median, and up to 1.7. Here k is in the reciprocal axes of the conventional cell."]}, "run_times": {"this_calculation": ["VASP, MS2 single point (6 atoms, 75 k-points, spin-polarised, light settings): 81 s on 4 vCPUs (AMD EPYC).", "The learned potential PET-OMat, finite-difference Hessian to precondition DFT's relaxation, 2 runs (6 atoms): 10 to 11 s each on 4 vCPUs (AMD EPYC).", "VASP, MS2 relaxation, 2 runs (6 atoms): 3.0 min (75 k-points, 5 steps) and 3.0 min (144 k-points, 3 steps) on 4 vCPUs (AMD EPYC).", "VASP, MS2 single point with band energies (6 atoms, 64 k-points, bands at 104 k-points): 4.3 min on 4 vCPUs (AMD EPYC).", "Together these used 48 vCPU-minutes."]}}